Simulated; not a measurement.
{"formula": "CoSbS3", "space_group": "Pnma", "property": "phonon spectrum", "method": {"name": "harmonic phonons by finite displacements in r²SCAN", "program": "The DFT code for the forces and phonopy 4.13 for the interpolation, with our own scripts for the force constants and sums", "known_error": "In our tests of r²SCAN on insulators without moments, the highest optical frequency at Γ, without any longitudinal shift, was typically 1.3% from the measured one (91 crystals) and the entropy at 298 K 1.2% (62), with nine in ten within about 6 and 4%, but one soft polar mode was 30% too low."}, "notes": ["The force constants are from frozen waves at 8 distinct wavevectors, on a superlattice that is at least 7 Å across.", "The LO–TO splitting is from Born charges and ε∞ found by perturbation theory with r²SCAN.", "On a superlattice under 10 Å across the displacements may be off by 5% or more, since it has few of the long waves on which they rest.", "The sums over the modes are given whether or not the crystal survives to each temperature, and leave out anharmonicity and thermal expansion.", "An instability between the calculated wavevectors could be missed, as could a weak one to a uniform strain.", "The Debye temperature is that of a Debye spectrum with the same mean frequency, and can lie far from the usual one, which rests on the sound waves.", "The dispersion's lines are in the reciprocal axes of the conventional cell, and run from Γ up to the wave that doubles the primitive cell. A point with * is interpolated, which is least sure for the lowest branches, and can make a real mode imaginary. At ζ = 0 the longitudinal modes have their shift for that direction. On a superlattice under 10 Å across, a low mode with * can be off by half or more, as one was in our test of HfVGe.", "Wavevectors q are in the reciprocal axes of the conventional cell.", "The values leave out spin–orbit coupling."], "caution": "The crystal's structure or ground state is in some doubt; see the notes after the results.", "structure": {"cell": {"a": 8.502, "b": 3.537, "c": 12.551}, "sites": [["Co", "4c", 0.1565, 0.25, 0.0463], ["Sb", "4c", 0.0191, 0.25, 0.6653], ["S", "4c", 0.1831, 0.25, 0.4925], ["S", "4c", 0.2813, 0.25, 0.2067], ["S", "4c", 0.4991, 0.25, 0.5969]], "relaxed_in": "r²SCAN", "starting_structure": "a calculated one from the Alexandria database"}, "values": {"has_imaginary_modes": false, "highest_frequency_cm-1": 379, "optical_frequencies_at_gamma_cm-1": [50, 50, 54, 60, 60, 67, 69, 82, 85, 99, 100, 103, 105, 128, 149, 156, 158, 161, 164, 210, 220, 220, 227, 245, 250, 252, 256, 266, 271, 273, 274, 274, 277, 282, 284, 285, 288, 292, 295, 302, 304, 311, 312, 314, 317, 326, 330, 334, 334, 338, 340, 344, 352, 356, 356, 377, 378], "frequencies_at_zone_boundary_cm-1": {"q = (0, 0, 1/2)": [31, 31, 34, 34, 44, 44, 66, 66, 75, 75, 89, 89, 102, 102, 104, 104, 138, 138, 159, 159, 164, 164, 218, 218, 220, 220, 251, 251, 251, 251, 270, 270, 272, 272, 277, 277, 283, 283, 287, 287, 295, 295, 303, 303, 313, 313, 314, 314, 328, 328, 335, 335, 337, 337, 347, 347, 356, 356, 379, 379], "q = (1/2, 0, 0)": [37, 37, 52, 52, 54, 54, 61, 61, 64, 64, 84, 84, 95, 95, 105, 105, 139, 139, 143, 143, 157, 157, 218, 218, 240, 240, 247, 247, 252, 252, 268, 268, 273, 273, 277, 277, 286, 286, 286, 286, 291, 291, 296, 296, 315, 315, 321, 321, 328, 328, 334, 334, 340, 340, 350, 350, 356, 356, 378, 378], "q = (1/2, 0, 1/2)": [40, 40, 44, 44, 53, 53, 61, 61, 73, 73, 85, 85, 95, 95, 106, 106, 137, 137, 143, 143, 154, 154, 220, 220, 240, 240, 247, 247, 251, 251, 266, 266, 276, 276, 277, 277, 286, 286, 288, 288, 289, 289, 296, 296, 313, 313, 321, 321, 330, 330, 336, 336, 337, 337, 350, 350, 355, 355, 378, 378], "q = (0, 1/2, 0)": [48, 48, 50, 50, 94, 94, 101, 101, 106, 106, 124, 124, 148, 148, 172, 172, 200, 200, 211, 211, 216, 216, 219, 219, 238, 238, 253, 253, 255, 255, 257, 257, 269, 269, 273, 273, 281, 281, 285, 285, 289, 289, 290, 290, 301, 301, 307, 307, 312, 312, 317, 317, 337, 337, 340, 340, 351, 351, 359, 359], "q = (0, 1/2, 1/2)": [49, 49, 50, 50, 94, 94, 101, 101, 106, 106, 124, 124, 156, 156, 168, 168, 202, 202, 209, 209, 216, 216, 218, 218, 240, 240, 249, 249, 256, 256, 256, 256, 269, 269, 278, 278, 281, 281, 285, 285, 288, 288, 290, 290, 301, 301, 307, 307, 313, 313, 317, 317, 336, 336, 340, 340, 352, 352, 358, 358], "q = (1/2, 1/2, 1/2)": [49, 49, 49, 49, 98, 98, 98, 98, 118, 118, 118, 118, 158, 158, 158, 158, 201, 201, 201, 201, 222, 222, 222, 222, 249, 249, 249, 249, 258, 258, 258, 258, 271, 271, 271, 271, 276, 276, 276, 276, 290, 290, 290, 290, 309, 309, 309, 309, 316, 316, 316, 316, 338, 338, 338, 338, 355, 355, 355, 355], "q = (1/2, 1/2, 0)": [49, 49, 49, 49, 97, 97, 97, 97, 118, 118, 118, 118, 158, 158, 158, 158, 200, 200, 200, 200, 222, 222, 222, 222, 251, 251, 251, 251, 257, 257, 257, 257, 271, 271, 271, 271, 275, 275, 275, 275, 290, 290, 290, 290, 309, 309, 309, 309, 315, 315, 315, 315, 338, 338, 338, 338, 355, 355, 355, 355]}, "dispersion_cm-1": {"(ζ, 0, 0)": {"ζ = 0": [0, 0, 0, 50, 50, 54, 60, 60, 67, 69, 82, 85, 100, 102, 103, 105, 128, 149, 158, 160, 161, 164, 210, 220, 220, 227, 245, 250, 253, 256, 266, 271, 273, 274, 277, 282, 282, 284, 285, 288, 292, 295, 302, 304, 311, 312, 314, 317, 326, 330, 333, 338, 340, 341, 344, 353, 356, 356, 377, 378], "ζ = 1/4*": [26, 31, 34, 47, 48, 53, 60, 61, 66, 74, 80, 85, 94, 102, 104, 108, 129, 145, 150, 152, 159, 160, 213, 224, 229, 230, 246, 250, 251, 256, 266, 271, 273, 273, 279, 280, 281, 283, 287, 289, 293, 294, 297, 298, 312, 316, 317, 319, 327, 331, 332, 335, 340, 342, 347, 353, 354, 356, 378, 378], "ζ = 1/2": [37, 37, 52, 52, 54, 54, 61, 61, 64, 64, 84, 84, 95, 95, 105, 105, 139, 139, 143, 143, 157, 157, 218, 218, 240, 240, 247, 247, 252, 252, 268, 268, 273, 273, 277, 277, 286, 286, 286, 286, 291, 291, 296, 296, 315, 315, 321, 321, 328, 328, 334, 334, 340, 340, 350, 350, 356, 356, 378, 378]}, "(0, ζ, 0)": {"ζ = 0": [0, 0, 0, 50, 50, 54, 60, 60, 67, 69, 82, 85, 99, 100, 105, 115, 128, 149, 156, 158, 161, 164, 210, 220, 227, 239, 245, 250, 253, 256, 266, 271, 273, 274, 275, 277, 282, 284, 288, 288, 292, 295, 302, 304, 311, 312, 317, 324, 326, 330, 333, 333, 338, 340, 344, 352, 356, 356, 377, 378], "ζ = 1/4*": [19, 45, 48, 57, 66, 71, 82, 88, 105, 109, 112, 114, 117, 121, 147, 150, 162, 163, 169, 172, 204, 205, 216, 218, 231, 237, 245, 246, 255, 262, 265, 268, 271, 271, 272, 280, 283, 284, 288, 292, 296, 303, 304, 306, 307, 307, 311, 318, 325, 325, 326, 327, 328, 333, 335, 335, 342, 342, 366, 369], "ζ = 1/2": [48, 48, 50, 50, 94, 94, 101, 101, 106, 106, 124, 124, 148, 148, 172, 172, 200, 200, 211, 211, 216, 216, 219, 219, 238, 238, 253, 253, 255, 255, 257, 257, 269, 269, 273, 273, 281, 281, 285, 285, 289, 289, 290, 290, 301, 301, 307, 307, 312, 312, 317, 317, 337, 337, 340, 340, 351, 351, 359, 359]}, "(0, 0, ζ)": {"ζ = 0": [0, 0, 0, 50, 54, 58, 60, 67, 69, 82, 85, 96, 99, 100, 103, 105, 128, 149, 156, 158, 161, 172, 210, 220, 220, 227, 245, 250, 253, 257, 266, 271, 273, 274, 275, 280, 282, 284, 285, 288, 292, 295, 302, 304, 311, 312, 314, 317, 326, 330, 333, 333, 338, 341, 344, 352, 356, 356, 378, 378], "ζ = 1/4*": [16, 18, 24, 43, 49, 52, 63, 68, 72, 80, 85, 94, 99, 101, 103, 107, 130, 146, 158, 159, 161, 170, 213, 220, 220, 224, 247, 250, 252, 255, 268, 271, 272, 273, 276, 279, 282, 283, 286, 288, 293, 295, 302, 303, 312, 312, 314, 316, 327, 332, 332, 334, 337, 342, 343, 350, 356, 356, 378, 379], "ζ = 1/2": [31, 31, 34, 34, 44, 44, 66, 66, 75, 75, 89, 89, 102, 102, 104, 104, 138, 138, 159, 159, 164, 164, 218, 218, 220, 220, 251, 251, 251, 251, 270, 270, 272, 272, 277, 277, 283, 283, 287, 287, 295, 295, 303, 303, 313, 313, 314, 314, 328, 328, 335, 335, 337, 337, 347, 347, 356, 356, 379, 379]}}, "density_of_states": {"bin_width_cm-1": 20, "percent_of_modes": [0, 2, 5, 4, 6, 4, 3, 4, 3, 2, 4, 4, 7, 11, 10, 10, 11, 6, 3]}, "mean_frequency_cm-1": 228, "mean_frequency_by_element_cm-1": {"Co": 242, "Sb": 107, "S": 264}, "debye_temperature_of_the_mean_frequency_K": 438, "widest_gap_cm-1": 0, "zero_point_energy_meV_per_atom": 42.4, "vibrational_free_energy_meV_per_atom": {"50 K": 42, "100 K": 39, "200 K": 25, "298 K": 1, "600 K": -114, "1000 K": -325}, "vibrational_entropy_J_per_K_mol_atoms": {"50 K": 2.9, "100 K": 8.3, "200 K": 19.2, "298 K": 27.6, "600 K": 44.0, "1000 K": 56.5}, "isochoric_heat_capacity_J_per_K_mol_atoms": {"50 K": 4.8, "100 K": 11.6, "200 K": 19.6, "298 K": 22.2, "600 K": 24.2, "1000 K": 24.7}, "isochoric_specific_heat_at_298_K_J_per_g_K": 0.402, "mean_on_site_force_constant_N_per_m": {"Co": 229, "Sb": 123, "S": 142}, "rms_displacement_along_one_axis_at_298_K_Å": {"Co": 0.075, "Sb": 0.12, "S": 0.09}, "rms_displacement_along_one_axis_at_0_K_Å": {"Co": 0.039, "Sb": 0.043, "S": 0.049}, "rms_displacement_by_axis_at_298_K_Å": {"Co": {"a": 0.078, "b": 0.068, "c": 0.08}, "Sb": {"a": 0.11, "b": 0.089, "c": 0.152}, "S": {"a": 0.096, "b": 0.082, "c": 0.091}}}, "ground_state": {"method": "r²SCAN", "program": "dft", "energy_above_hull_meV_per_atom": 36, "magnetic_order": "none"}, "notes_on_the_results": {"notes": ["The optical frequencies at Γ are without the shift of the longitudinal modes, which takes none above the highest.", "The zone's boundary is listed only where a wave doubles the cell. The softest mode there has 48% of its kinetic energy on Sb, 32% on S and 20% on Co, and moves the atoms mostly along b.", "The spectrum has no gap wider than 6 cm⁻¹.", "The remaining notes are on the crystal's structure and ground state.", "In r²SCAN, a gap as narrow as this crystal's is often half the real one, or less."]}, "run_times": {"this_property": ["r²SCAN single point, 83 runs: from 13 s (20 atoms, 160 k-points) to 3.1 min (40 atoms, 80 k-points) on 16 vCPUs, summing to 86 min.", "r²SCAN DFPT permittivity and Born charges with their ground state (20 atoms, 60 k-points, further k-points of its own for the field's response): 1.9 min on 16 vCPUs (Intel Xeon).", "phonopy, phonon spectrum and thermal properties from given force constants (20 atoms): 3 s on 4 vCPUs (AMD EPYC).", "phonopy, phonon density of states from given force constants (20 atoms): 2 s on 4 vCPUs (AMD EPYC).", "phonopy, phonon dispersion from given force constants (20 atoms): 2 s on 4 vCPUs (AMD EPYC).", "Together these used 23 vCPU-hours."]}}